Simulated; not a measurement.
{"formula": "Ca2PdAlO6", "space_group": "P2_1/c", "property": "electric field gradients and quadrupole couplings", "method": {"name": "r²SCAN", "program": "dft", "known_error": "In our tests on 74 crystals, 83 quadrupole couplings of various elements lay typically 10% from the measured ones, and within 25% four times in five, though small ones can be far off."}, "notes": ["The gradients are for atoms at rest. Vzz is the tensor's principal value of largest size. A coupling is the size of eQVzz/h, for the isotope's tabulated quadrupole moment Q (Stone, IAEA, INDC(NDS)-0833, 2021). A site's number counts its element's sites in the structure's order."], "caution": "Some of these results are doubtful; see the notes after them.", "structure": {"cell": {"a": 5.308, "b": 5.387, "c": 9.193, "beta": 125.19}, "sites": [["Ca", "4e", 0.2394, 0.0485, 0.7498], ["Pd", "2a", 0, 0, 0], ["Al", "2d", 0.5, 0, 0.5], ["O", "4e", 0.1685, 0.2009, 0.4585], ["O", "4e", 0.2576, 0.7126, 0.457], ["O", "4e", 0.3376, 0.0173, 0.256]], "relaxed_in": "r²SCAN", "starting_structure": "a calculated one from the Alexandria database"}, "values": {"sites": {"Ca": {"Vzz_1e21_V_per_m2": -2.29, "asymmetry": 0.58, "isotope": "43Ca", "quadrupole_coupling_size_MHz": 2.26, "highest_NQR_line_MHz": 0.467}, "Pd": {"Vzz_1e21_V_per_m2": null}, "Al": {"Vzz_1e21_V_per_m2": -0.29, "asymmetry": 0.43, "Vzz_axis": "towards a neighbouring O", "isotope": "27Al", "quadrupole_coupling_size_MHz": 1.01, "highest_NQR_line_MHz": 0.294}, "O1": {"Vzz_1e21_V_per_m2": 11.8, "asymmetry": 0.26, "isotope": "17O", "quadrupole_coupling_size_MHz": 7.32, "highest_NQR_line_MHz": 2.17}, "O2": {"Vzz_1e21_V_per_m2": 11.9, "asymmetry": 0.19, "isotope": "17O", "quadrupole_coupling_size_MHz": 7.36, "highest_NQR_line_MHz": 2.19}, "O3": {"Vzz_1e21_V_per_m2": 11.7, "asymmetry": 0.21, "isotope": "17O", "quadrupole_coupling_size_MHz": 7.23, "highest_NQR_line_MHz": 2.15}}}, "ground_state": {"method": "r²SCAN", "program": "dft", "energy_above_hull_meV_per_atom": 75, "magnetic_order": "none", "kind_of_order_is_decided_in_this_method": false}, "notes_on_the_results": {"notes": ["In 10²¹ V/m², Vzz comes out as +5.99 (asymmetry 0.04) at Pd. That isn't given as a value, since it's what is left of large parts that cancel, on which our codes have disagreed.", "By Löwdin's projections, Al's p orbital along the axis of Vzz holds 0.46 electrons, and the two across it 0.45 each on average. These counts move charge from anions to cations, so they compare only between sites with like neighbours, and to about 0.03 electron. In our tests an imbalance of under 0.2 electron followed the gradient poorly.", "At Ca, O1, O2 and O3, a coarser mesh of k-points may change the gradient by up to a quarter, or by 0.04 × 10²¹ V/m² where it is small.", "The remaining notes are on the crystal's structure and ground state.", "The magnetic order is undecided, since the lowest states are too close to rank with confidence."]}, "run_times": {"this_property": ["r²SCAN single point with electric field gradients, 2 runs (20 atoms): 11 s (420 k-points) and 25 s (864 k-points) on 16 vCPUs (AMD EPYC).", "r²SCAN single point (20 atoms, 420 k-points): 19 s on 16 vCPUs (AMD EPYC).", "Together these used 15 vCPU-minutes."]}}